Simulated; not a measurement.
{"formula": "Ag2Au4Zn3", "space_group": "C2/m", "property": "relaxed structure and formation energy", "method": {"name": "r²SCAN", "program": "dft", "known_error": "On alloys and other crystals with few anions or none in our tests, it missed measured formation enthalpies by 0.05 eV per atom and volumes by 1.5% on average. Its competing phases and elements may have used any of our builds. Put on one zero, their energies agreed within 0.13 meV per atom in nine of ten, but about one magnetic run in fifty ended in another state."}, "notes": ["A learned potential took the relaxation's first steps, and DFT finished it. No distortion of lower symmetry was looked for, except any that an order of spins or orbitals brings, so the crystal may be unstable against one.", "The values with spin–orbit coupling rest on a further run, with no atom moved. All the others leave it out.", "The hull is built from a list of measured and predicted phases of these elements, in the same method. Most of those were relaxed by a learned potential and then loosely by DFT, which in a few left the potential's cell as it was.", "In our tests the cohesive energies of 22 transition metals missed by 0.4 eV per atom on average, and a compound carries its elements' errors in proportion.", "The states at the Fermi level are averaged over about 0.1 eV.", "A label such as Au1 counts that element's sites, in the structure's order.", "The formation energy is relative to fcc Ag, fcc Au and hcp Zn."], "structure": {"cell": {"a": 9.189, "b": 4.186, "c": 8.345, "beta": 114.26}, "sites": [["Ag", "4i", 0.3271, 0, 0.772], ["Au", "4i", 0.0247, 0, 0.3414], ["Au", "4i", 0.3281, 0, 0.1189], ["Zn", "2a", 0, 0, 0], ["Zn", "4i", 0.3424, 0, 0.4458]], "relaxed_in": "r²SCAN", "before_relaxation": {"source": "a calculated one from the Alexandria database", "space_group": "C2/m", "cell": {"a": 9.299, "b": 4.07, "c": 8.722, "beta": 113.13}, "sites": [["Ag", "4i", 0.3247, 0, 0.7721], ["Au", "4i", 0.0236, 0, 0.3445], ["Au", "4i", 0.3353, 0, 0.1142], ["Zn", "2a", 0, 0, 0], ["Zn", "4i", 0.3419, 0, 0.4403]]}}, "values": {"formation_energy_eV_per_atom": -0.15, "energy_above_hull_meV_per_atom": 29, "cohesive_energy_eV_per_atom": 2.8, "band_gap_eV": 0.0, "states_at_fermi_level_per_eV_per_atom": 0.22, "unenhanced_sommerfeld_coefficient_mJ_per_K2_per_mol_of_atoms": 0.53, "density_g_per_cm3": 13.62, "volume_Å3_per_atom": 16.26, "magnetic_order": "none", "formation_energy_with_spin_orbit_eV_per_atom": -0.157, "band_gap_with_spin_orbit_eV": 0.0, "states_at_fermi_level_with_spin_orbit_per_eV_per_atom": 0.23, "dimensions_of_bonding": 3, "is_polar": false, "nearest_neighbours_Å": {"Zn–Zn": 2.66, "Au–Zn": 2.68, "Ag–Zn": 2.78}, "neighbours": {"Ag": "5 Zn (1 at 2.78, 2 at 2.79 and 2 at 2.84 Å) and 7 Au at 2.86 to 2.97 Å [cuboctahedron]", "Au1": "6 Zn at 2.68 to 3.02 Å, 3 Ag (2 at 2.86 and 1 at 2.97 Å) and 3 Au (1 at 2.86 and 2 at 2.89 Å) [cuboctahedron]", "Au2": "4 Zn (1 at 2.68, 1 at 2.76 and 2 at 3.02 Å), 4 Au (2 at 2.83 and 2 at 2.89 Å) and 4 Ag (2 at 2.88, 1 at 2.89 and 1 at 2.92 Å) [cuboctahedron]", "Zn1": "8 Au (4 at 2.76 and 4 at 3.02 Å) and 4 Ag at 2.84 Å [cuboctahedron]", "Zn2": "3 Zn (1 at 2.66 and 2 at 3.06 Å), 6 Au (2 at 2.68, 2 at 2.69 and 2 at 3.02 Å) and 3 Ag (1 at 2.78 and 2 at 2.79 Å) [cuboctahedron]"}, "shortest_distances_of_other_pairs_Å": {"Ag–Ag": 3.83}, "lowest_mixture_of_other_formulas": [{"formula": "AgAu2Zn", "space_group": "P4/mmm", "share_of_atoms": 0.444, "formation_energy_eV_per_atom": -0.162, "structure_is_by_analogy": true}, {"formula": "AgAuZn", "space_group": "P6_3/mmc", "share_of_atoms": 0.333, "formation_energy_eV_per_atom": -0.169, "structure_is_by_analogy": true}, {"formula": "AuZn", "space_group": "P2_13", "share_of_atoms": 0.222, "formation_energy_eV_per_atom": -0.232, "structure_is_by_analogy": true}], "energy_above_that_mixture_meV_per_atom": 29}, "notes_on_the_results": {"notes": ["The AuZn in the mixture lies 10 meV per atom below a measured form, which is in space group Pm-3m (COD 1510322).", "Another structure of this formula, one from Alexandria in space group P-1, lies 1 meV per atom above the crystal, which counts as a tie, and has nearly the same volume.", "No lower state came from starting with parallel spins."]}, "run_times": {"relaxation_and_ground_state": ["The learned potential PET-MAD, first guess at the structure, which DFT may not use (9 atoms): 15 s on 4 vCPUs (AMD EPYC).", "r²SCAN single point, 2 runs (9 atoms): 13 s (72 k-points, spin-polarised) and 15 s (240 k-points, light settings) on 4 vCPUs (AMD EPYC).", "r²SCAN single point, 3 runs (9 atoms): from 9 s (240 k-points, spin-polarised, light settings) to 12 s (675 k-points) on 16 vCPUs (AMD EPYC), summing to 31 s.", "r²SCAN relaxation, 2 runs (9 atoms): 19 s (240 k-points, 8 steps) and 28 s (675 k-points, 6 steps) on 16 vCPUs (AMD EPYC).", "r²SCAN single point with band energies (9 atoms, 288 k-points, bands at 432 k-points): 20 s on 16 vCPUs (AMD EPYC).", "r²SCAN single point with density of states (9 atoms, 144 k-points, 1,152-point k-mesh for the density of states): 15 s on 16 vCPUs (AMD EPYC).", "r²SCAN+SOC single point with density of states (9 atoms, 144 k-points, 1,152-point k-mesh for the density of states): 46 s on 16 vCPUs (AMD EPYC).", "Together these used 45 vCPU-minutes."]}}